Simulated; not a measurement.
{"series": "recombinative desorption, as the strain changes (reaction: H* + H* → H₂(g); crystal: Si; face: (001)-2×1; cover of the other sites: H; with one atom from each of two neighbouring top atoms that aren't dimerised (SiH–H and SiH–H))", "what_changes": "the strain", "about": "These values are gathered from the members' own records, and the series may have further members that aren't given here. A pair of members is compared in the methods that have both. The methods disagree on it if two put it in opposite orders, each by more than any stated margin, and it's otherwise too close to tell if one is within that margin. Signs are counted likewise. A percentage is null where the mean size is within the margin. Agreement between methods doesn't show that they're right.", "quantities": [{"quantity": "the barrier from the lowest earlier minimum on the surface to the saddle, in eV", "methods_and_checks": ["Plane-wave PAW DFT on slabs in the DFT code, with no zero-point terms. A learned potential proposed the structures, r²SCAN+rVV10 converged them, and any other method is a single point on those. This sort of step missed our check against measurements. Against 6 measured barriers to the desorption of H₂ from Si, Ge and diamond, and of HCl and HBr from Ge, with zero-point terms added and the lowest of our mechanisms for each, r²SCAN+rVV10 was off by 0.33 eV on average (15% of their mean size), and too high in 4. On the same structures the error was 0.34 eV (15%) in HSE06-D3(BJ), 0.43 eV (19%) in rev-vdW-DF2, 0.49 eV (21%) in RPBE. Of 8 differences over 0.3 eV between those cases, r²SCAN+rVV10 had the right sign in 8, and was off by 0.63 eV (39%) on average. Most of the references rest on desorption peaks with an assumed prefactor, and are uncertain by about 15%. The largest misses, on diamond, are each for one mechanism. RPBE has no dispersion term, so can put a state that dispersion binds, as it does a large adsorbed molecule, far too high. The methods' agreement is therefore also counted without it. A value “on a cluster” is a hybrid's on the slab, corrected to the named method on a cluster that is cut from it, and so isn't independent of that hybrid's."], "members": [{"member": "strained by −3.0% in its plane", "r²SCAN+rVV10": 2.67, "CCSD(T) on a cluster": 2.97, "HSE06-D3(BJ)": 2.61, "rev-vdW-DF2": 2.54, "RPBE": 2.49, "ωB97M-V": 2.93}, {"member": "strained by −1.5% in its plane", "r²SCAN+rVV10": 2.69, "CCSD(T) on a cluster": 3.0, "HSE06-D3(BJ)": 2.64, "rev-vdW-DF2": 2.57, "RPBE": 2.52, "ωB97M-V": 2.97}, {"member": "none", "r²SCAN+rVV10": 2.71, "CCSD(T) on a cluster": 3.02, "HSE06-D3(BJ)": 2.65, "rev-vdW-DF2": 2.59, "RPBE": 2.55, "ωB97M-V": 2.99}, {"member": "strained by +1.5% in its plane", "r²SCAN+rVV10": 2.7, "HSE06-D3(BJ)": 2.69, "rev-vdW-DF2": 2.64, "RPBE": 2.6, "ωB97M-V": 3.13}, {"member": "strained by +3.0% in its plane", "r²SCAN+rVV10": 2.69, "HSE06-D3(BJ)": 2.68, "rev-vdW-DF2": 2.62, "RPBE": 2.59, "ωB97M-V": 3.11}], "agreement": {"margin": 0.03, "all methods but CCSD(T) on a cluster and RPBE": {"on_each_member's_sign": {"agree": 5, "disagree": 0}, "on_each_pair's_order": {"agree": 1, "disagree": 0, "too_close_to_tell": 9}}, "all methods": {"on_each_member's_sign": {"agree": 5, "disagree": 0}, "on_each_pair's_order": {"agree": 1, "disagree": 0, "too_close_to_tell": 9}}, "HSE06-D3(BJ) against r²SCAN+rVV10": {"on_each_member's_sign": {"agree": 5, "disagree": 0}, "on_each_pair's_order": {"agree": 1, "disagree": 0, "too_close_to_tell": 9}, "mean_difference": -0.038, "mean_absolute_difference_as_percent_of_the_mean_size": 1.4, "mean_absolute_difference_in_changes_between_members_as_percent_of_their_mean_size": null}, "rev-vdW-DF2 against r²SCAN+rVV10": {"on_each_member's_sign": {"agree": 5, "disagree": 0}, "on_each_pair's_order": {"agree": 1, "disagree": 0, "too_close_to_tell": 9}, "mean_difference": -0.1, "mean_absolute_difference_as_percent_of_the_mean_size": 3.7, "mean_absolute_difference_in_changes_between_members_as_percent_of_their_mean_size": null}, "ωB97M-V against r²SCAN+rVV10": {"on_each_member's_sign": {"agree": 5, "disagree": 0}, "on_each_pair's_order": {"agree": 1, "disagree": 0, "too_close_to_tell": 9}, "mean_difference": 0.334, "mean_absolute_difference_as_percent_of_the_mean_size": 12.4, "mean_absolute_difference_in_changes_between_members_as_percent_of_their_mean_size": null}, "RPBE against r²SCAN+rVV10": {"on_each_member's_sign": {"agree": 5, "disagree": 0}, "on_each_pair's_order": {"agree": 1, "disagree": 0, "too_close_to_tell": 9}, "mean_difference": -0.142, "mean_absolute_difference_as_percent_of_the_mean_size": 5.3, "mean_absolute_difference_in_changes_between_members_as_percent_of_their_mean_size": null}, "CCSD(T) on a cluster against r²SCAN+rVV10": {"on_each_member's_sign": {"agree": 3, "disagree": 0}, "on_each_pair's_order": {"agree": 1, "disagree": 0, "too_close_to_tell": 2}, "mean_difference": 0.307, "mean_absolute_difference_as_percent_of_the_mean_size": 11.4, "mean_absolute_difference_in_changes_between_members_as_percent_of_their_mean_size": null}}}, {"quantity": "the largest rise on the whole way from the reactants to the products, any desorption included, in eV", "methods_and_checks": ["Plane-wave PAW DFT on slabs in the DFT code, with no zero-point terms. A learned potential proposed the structures, r²SCAN+rVV10 converged them, and any other method is a single point on those. This sort of step missed our check against measurements. Against 6 measured barriers to the desorption of H₂ from Si, Ge and diamond, and of HCl and HBr from Ge, with zero-point terms added and the lowest of our mechanisms for each, r²SCAN+rVV10 was off by 0.33 eV on average (15% of their mean size), and too high in 4. On the same structures the error was 0.34 eV (15%) in HSE06-D3(BJ), 0.43 eV (19%) in rev-vdW-DF2, 0.49 eV (21%) in RPBE. Of 8 differences over 0.3 eV between those cases, r²SCAN+rVV10 had the right sign in 8, and was off by 0.63 eV (39%) on average. Most of the references rest on desorption peaks with an assumed prefactor, and are uncertain by about 15%. The largest misses, on diamond, are each for one mechanism. RPBE has no dispersion term, so can put a state that dispersion binds, as it does a large adsorbed molecule, far too high. The methods' agreement is therefore also counted without it. A value “on a cluster” is a hybrid's on the slab, corrected to the named method on a cluster that is cut from it, and so isn't independent of that hybrid's."], "members": [{"member": "strained by −3.0% in its plane", "r²SCAN+rVV10": 2.67, "CCSD(T) on a cluster": 2.97, "HSE06-D3(BJ)": 2.61, "rev-vdW-DF2": 2.54, "RPBE": 2.49, "ωB97M-V": 2.93}, {"member": "strained by −1.5% in its plane", "r²SCAN+rVV10": 2.69, "CCSD(T) on a cluster": 3.0, "HSE06-D3(BJ)": 2.64, "rev-vdW-DF2": 2.57, "RPBE": 2.52, "ωB97M-V": 2.97}, {"member": "none", "r²SCAN+rVV10": 2.71, "CCSD(T) on a cluster": 3.02, "HSE06-D3(BJ)": 2.65, "rev-vdW-DF2": 2.59, "RPBE": 2.55, "ωB97M-V": 2.99}, {"member": "strained by +1.5% in its plane", "r²SCAN+rVV10": 2.7, "HSE06-D3(BJ)": 2.69, "rev-vdW-DF2": 2.64, "RPBE": 2.6, "ωB97M-V": 3.13}, {"member": "strained by +3.0% in its plane", "r²SCAN+rVV10": 2.69, "HSE06-D3(BJ)": 2.68, "rev-vdW-DF2": 2.62, "RPBE": 2.59, "ωB97M-V": 3.11}], "agreement": {"margin": 0.03, "all methods but CCSD(T) on a cluster and RPBE": {"on_each_member's_sign": {"agree": 5, "disagree": 0}, "on_each_pair's_order": {"agree": 1, "disagree": 0, "too_close_to_tell": 9}}, "all methods": {"on_each_member's_sign": {"agree": 5, "disagree": 0}, "on_each_pair's_order": {"agree": 1, "disagree": 0, "too_close_to_tell": 9}}, "HSE06-D3(BJ) against r²SCAN+rVV10": {"on_each_member's_sign": {"agree": 5, "disagree": 0}, "on_each_pair's_order": {"agree": 1, "disagree": 0, "too_close_to_tell": 9}, "mean_difference": -0.038, "mean_absolute_difference_as_percent_of_the_mean_size": 1.4, "mean_absolute_difference_in_changes_between_members_as_percent_of_their_mean_size": null}, "rev-vdW-DF2 against r²SCAN+rVV10": {"on_each_member's_sign": {"agree": 5, "disagree": 0}, "on_each_pair's_order": {"agree": 1, "disagree": 0, "too_close_to_tell": 9}, "mean_difference": -0.1, "mean_absolute_difference_as_percent_of_the_mean_size": 3.7, "mean_absolute_difference_in_changes_between_members_as_percent_of_their_mean_size": null}, "ωB97M-V against r²SCAN+rVV10": {"on_each_member's_sign": {"agree": 5, "disagree": 0}, "on_each_pair's_order": {"agree": 1, "disagree": 0, "too_close_to_tell": 9}, "mean_difference": 0.334, "mean_absolute_difference_as_percent_of_the_mean_size": 12.4, "mean_absolute_difference_in_changes_between_members_as_percent_of_their_mean_size": null}, "RPBE against r²SCAN+rVV10": {"on_each_member's_sign": {"agree": 5, "disagree": 0}, "on_each_pair's_order": {"agree": 1, "disagree": 0, "too_close_to_tell": 9}, "mean_difference": -0.142, "mean_absolute_difference_as_percent_of_the_mean_size": 5.3, "mean_absolute_difference_in_changes_between_members_as_percent_of_their_mean_size": null}, "CCSD(T) on a cluster against r²SCAN+rVV10": {"on_each_member's_sign": {"agree": 3, "disagree": 0}, "on_each_pair's_order": {"agree": 1, "disagree": 0, "too_close_to_tell": 2}, "mean_difference": 0.307, "mean_absolute_difference_as_percent_of_the_mean_size": 11.4, "mean_absolute_difference_in_changes_between_members_as_percent_of_their_mean_size": null}}}, {"quantity": "the reaction energy, in eV", "methods_and_checks": ["Plane-wave PAW DFT on slabs in the DFT code, with no zero-point terms. A learned potential proposed the structures, r²SCAN+rVV10 converged them, and any other method is a single point on those. This sort of step missed our check against measurements. Against 6 measured barriers to the desorption of H₂ from Si, Ge and diamond, and of HCl and HBr from Ge, with zero-point terms added and the lowest of our mechanisms for each, r²SCAN+rVV10 was off by 0.33 eV on average (15% of their mean size), and too high in 4. On the same structures the error was 0.34 eV (15%) in HSE06-D3(BJ), 0.43 eV (19%) in rev-vdW-DF2, 0.49 eV (21%) in RPBE. Of 8 differences over 0.3 eV between those cases, r²SCAN+rVV10 had the right sign in 8, and was off by 0.63 eV (39%) on average. Most of the references rest on desorption peaks with an assumed prefactor, and are uncertain by about 15%. The largest misses, on diamond, are each for one mechanism. RPBE has no dispersion term, so can put a state that dispersion binds, as it does a large adsorbed molecule, far too high. The methods' agreement is therefore also counted without it. A value “on a cluster” is a hybrid's on the slab, corrected to the named method on a cluster that is cut from it, and so isn't independent of that hybrid's."], "members": [{"member": "strained by −3.0% in its plane", "r²SCAN+rVV10": 0.13, "CCSD(T) on a cluster": 0.2, "HSE06-D3(BJ)": 0.16, "rev-vdW-DF2": 0.09, "RPBE": -0.18, "ωB97M-V": 0.26}, {"member": "strained by −1.5% in its plane", "r²SCAN+rVV10": 0.17, "CCSD(T) on a cluster": 0.24, "HSE06-D3(BJ)": 0.19, "rev-vdW-DF2": 0.13, "RPBE": -0.14, "ωB97M-V": 0.3}, {"member": "none", "r²SCAN+rVV10": 0.2, "CCSD(T) on a cluster": 0.27, "HSE06-D3(BJ)": 0.22, "rev-vdW-DF2": 0.16, "RPBE": -0.09, "ωB97M-V": 0.33}, {"member": "strained by +1.5% in its plane", "r²SCAN+rVV10": 0.24, "CCSD(T) on a cluster": 0.3, "HSE06-D3(BJ)": 0.25, "rev-vdW-DF2": 0.19, "RPBE": -0.05, "ωB97M-V": 0.36}, {"member": "strained by +3.0% in its plane", "r²SCAN+rVV10": 0.27, "CCSD(T) on a cluster": 0.34, "HSE06-D3(BJ)": 0.28, "rev-vdW-DF2": 0.22, "RPBE": 0.0, "ωB97M-V": 0.39}], "agreement": {"margin": 0.03, "all methods but CCSD(T) on a cluster and RPBE": {"on_each_member's_sign": {"agree": 5, "disagree": 0}, "on_each_pair's_order": {"agree": 6, "disagree": 0, "too_close_to_tell": 4}}, "all methods": {"on_each_member's_sign": {"agree": 0, "disagree": 4, "too_close_to_tell": 1}, "on_each_pair's_order": {"agree": 6, "disagree": 0, "too_close_to_tell": 4}}, "HSE06-D3(BJ) against r²SCAN+rVV10": {"on_each_member's_sign": {"agree": 5, "disagree": 0}, "on_each_pair's_order": {"agree": 6, "disagree": 0, "too_close_to_tell": 4}, "mean_difference": 0.018, "mean_absolute_difference_as_percent_of_the_mean_size": 8.9, "mean_absolute_difference_in_changes_between_members_as_percent_of_their_mean_size": 14.3}, "rev-vdW-DF2 against r²SCAN+rVV10": {"on_each_member's_sign": {"agree": 5, "disagree": 0}, "on_each_pair's_order": {"agree": 7, "disagree": 0, "too_close_to_tell": 3}, "mean_difference": -0.044, "mean_absolute_difference_as_percent_of_the_mean_size": 21.8, "mean_absolute_difference_in_changes_between_members_as_percent_of_their_mean_size": 8.6}, "ωB97M-V against r²SCAN+rVV10": {"on_each_member's_sign": {"agree": 5, "disagree": 0}, "on_each_pair's_order": {"agree": 7, "disagree": 0, "too_close_to_tell": 3}, "mean_difference": 0.126, "mean_absolute_difference_as_percent_of_the_mean_size": 62.4, "mean_absolute_difference_in_changes_between_members_as_percent_of_their_mean_size": 8.6}, "CCSD(T) on a cluster against r²SCAN+rVV10": {"on_each_member's_sign": {"agree": 5, "disagree": 0}, "on_each_pair's_order": {"agree": 7, "disagree": 0, "too_close_to_tell": 3}, "mean_difference": 0.068, "mean_absolute_difference_as_percent_of_the_mean_size": 33.7, "mean_absolute_difference_in_changes_between_members_as_percent_of_their_mean_size": 5.7}, "RPBE against r²SCAN+rVV10": {"on_each_member's_sign": {"agree": 0, "disagree": 4, "too_close_to_tell": 1}, "on_each_pair's_order": {"agree": 8, "disagree": 0, "too_close_to_tell": 2}, "mean_difference": -0.294, "mean_absolute_difference_as_percent_of_the_mean_size": 145.5, "mean_absolute_difference_in_changes_between_members_as_percent_of_their_mean_size": 28.6}}}]}